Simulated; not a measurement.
{"guest": "Ni", "face": "Cu(110)", "about": "Ni in place of Cu, from the face inwards. That bears on whether it gathers at the face of a growing film of Cu, or is buried in it.", "method": "Plane-wave PAW DFT in VASP 6.6.1, with its usual datasets at 450 eV. rev-vdW-DF2 made the structures, from the proposals of the learned potential PET-MAD. RPBE, BEEF-vdW and r²SCAN+rVV10 are single points on those, with all lengths scaled to each one's own lattice. The face is an ideal one, in a small cell with no other defect, and energies are electronic unless they say otherwise. The slab is Cu54, 10.1 Å thick with its lowest 18 atoms held, in a cell of 0.55 nm² by 23.7 Å. Its k-mesh is 3×3 for structures and 7×7 for energies, which are extrapolated from a Gaussian smearing of 0.2 eV, and have a dipole correction. The slab's runs have no spin, and each state was tested for a magnet from one start in rev-vdW-DF2. Against rev-vdW-DF2's, lengths are +2.0% in RPBE, +1.6% in BEEF-vdW, -1.0% in r²SCAN+rVV10. The guest is counted from ferromagnetic solid Ni, and the atom that it replaces from solid Cu.", "search": "One Cu atom was replaced in each of 4 of its planes. At each site, PET-MAD relaxed 32 starts up to 1.5 Å off the site, and DFT the lowest one or two that stayed within 2.4 Å of it and left the other atoms on theirs. Any structure in which whole planes of the film had slid was set aside, even if lower, since these values are for the unfaulted film. The guest may be lower between the atoms, on top of the face, or where a neighbour has filled the site, none of which is sought here, and nor is any barrier.", "known_errors": ["Our check against measurements, mostly quoted ones, had only lone atoms in pure metals, with no halogen and only two on a lattice site. It added the interstitials' zero-point energies. For the deepest H's energy against the enthalpy of solution in the bulk, in 14 cases (H), rev-vdW-DF2 was off by a mean 0.11 eV (24% of their mean size), and by 21% in the changes between them, which met our mark. The first figure is 42% in RPBE, 52% in BEEF-vdW and 23% in r²SCAN+rVV10. For the face's state against the deepest, beside the enthalpy of segregation, in 15 cases (C, S, Si and H), rev-vdW-DF2 was off by a mean 0.29 eV (23% of their mean size), and by 56% in the changes between them, which missed our mark. The first figure is 25% in RPBE, 25% in BEEF-vdW and 30% in r²SCAN+rVV10. Those on a lattice site were off by 0.70 eV (50%) and 0.75 eV (79%), against measurements that we had marked beforehand as weak.", "In random samples, the differences between a case's states and tops moved by a mean 0.01 eV (1% of their mean size) and at most 0.10 eV, in 174 cases, with two more k-points each way in rev-vdW-DF2. Lone atoms' formation energies then moved by a mean 0.01 eV (1% of their mean size) and at most 0.14 eV, in 171 cases. The Bader charges' grid wasn't tested.", "Our DFT code, a second code with its own datasets, differed on the energies between states and tops by a mean 0.02 eV (1% of their mean size) and at most 0.14 eV, in 122 cases, and in r²SCAN+rVV10 by a mean 0.02 eV (1% of their mean size) and at most 0.15 eV, in 122 cases. It didn't repeat the formation energies.", "On lattice sites, a larger slab moved those differences in rev-vdW-DF2 by a mean 0.11 eV (13% of their mean size) and at most 0.53 eV, in 18 cases, and the formation energies by a mean 0.09 eV (5% of their mean size) and at most 0.59 eV, in 20 cases.", "Between the atoms, a larger slab moved those differences in rev-vdW-DF2 by a mean 0.08 eV (4% of their mean size) and at most 0.37 eV, in 9 cases, and the formation energies by a mean 0.05 eV (4% of their mean size) and at most 0.20 eV, in 9 cases.", "With three times the starts, on the same potential, 1 of 119 states and 1 of 15 tops were new or over 0.05 eV lower."], "sites": [{"site_under_the_outermost_atoms_Å": 0.0, "the_guest_lies": "in the site", "formation_energy_eV": {"rev-vdW-DF2": 0.43, "RPBE": 0.41, "BEEF-vdW": 0.41, "r²SCAN+rVV10": 0.49, "range": "0.08 eV, 18% of their mean size", "signs": "agree"}, "energy_over_that_at_3.7_Å_eV": {"rev-vdW-DF2": 0.48, "RPBE": 0.44, "BEEF-vdW": 0.46, "r²SCAN+rVV10": 0.48, "range": "0.04 eV, 9% of their mean size", "signs": "agree"}, "in_rev-vdW-DF2": {"move_off_the_site_Å": 0.07, "height_over_the_clean_face's_outermost_atoms_Å": -0.07, "nearest_neighbours_Å": {"Cu": [2.4, 2.45, 2.45, 2.46, 2.46, 2.53, 2.53]}, "bader_charge_e": -0.08, "largest_move_of_a_film_atom_Å": 0.03, "it_and_its_neighbours_Å": "Ni 0.00 0.00 -0.07; Cu 0.00 0.00 -2.48; Cu 2.12 -0.60 -1.16; Cu -2.12 0.60 -1.16; Cu -1.28 -1.80 -1.16; Cu 1.28 1.80 -1.16; Cu 0.84 -2.38 0.01; Cu -0.84 2.38 0.01"}}, {"site_under_the_outermost_atoms_Å": 1.2, "the_guest_lies": "in the site", "formation_energy_eV": {"rev-vdW-DF2": 0.04, "RPBE": 0.05, "BEEF-vdW": 0.04, "r²SCAN+rVV10": 0.1, "range": "0.06 eV, of values near zero", "signs": "agree"}, "energy_over_that_at_3.7_Å_eV": {"rev-vdW-DF2": 0.09, "RPBE": 0.08, "BEEF-vdW": 0.08, "r²SCAN+rVV10": 0.09, "range": "0.01 eV, of values near zero", "signs": "agree"}, "in_rev-vdW-DF2": {"move_off_the_site_Å": 0.06, "height_over_the_clean_face's_outermost_atoms_Å": -1.22, "nearest_neighbours_Å": {"Cu": [2.48, 2.48, 2.48, 2.48, 2.52, 2.54, 2.54, 2.54, 2.54, 2.54, 2.54]}, "bader_charge_e": -0.09, "largest_move_of_a_film_atom_Å": 0.05, "it_and_its_neighbours_Å": "Ni 0.00 0.00 -1.22; Cu 2.08 -0.60 -0.01; Cu -2.08 0.60 -0.01; Cu -1.24 -1.78 -0.01; Cu 1.24 1.78 -0.01; Cu 0.00 0.00 -3.74; Cu -1.28 -1.80 -2.47; Cu 2.12 -0.60 -2.47; Cu 1.28 1.80 -2.47; Cu -2.12 0.60 -2.47; Cu -0.85 2.40 -1.18; Cu 0.85 -2.40 -1.18"}}, {"site_under_the_outermost_atoms_Å": 2.5, "the_guest_lies": "in the site", "formation_energy_eV": {"rev-vdW-DF2": 0.03, "RPBE": 0.04, "BEEF-vdW": 0.03, "r²SCAN+rVV10": 0.09, "range": "0.06 eV, of values near zero", "signs": "too near zero to tell"}, "energy_over_that_at_3.7_Å_eV": {"rev-vdW-DF2": 0.08, "RPBE": 0.07, "BEEF-vdW": 0.07, "r²SCAN+rVV10": 0.08, "range": "0.01 eV, of values near zero", "signs": "agree"}, "in_rev-vdW-DF2": {"move_off_the_site_Å": 0.0, "height_over_the_clean_face's_outermost_atoms_Å": -2.47, "nearest_neighbours_Å": {"Cu": [2.45, 2.53, 2.54, 2.54, 2.54, 2.54, 2.54, 2.54, 2.55, 2.55, 2.55, 2.55]}, "bader_charge_e": -0.07, "largest_move_of_a_film_atom_Å": 0.02, "it_and_its_neighbours_Å": "Ni 0.00 0.00 -2.47; Cu 0.00 0.00 -0.02; Cu 0.00 0.00 -5.00; Cu 2.11 -0.60 -3.74; Cu -2.11 0.60 -3.74; Cu -1.27 -1.79 -3.74; Cu 1.27 1.79 -3.74; Cu 0.85 -2.40 -2.48; Cu -0.85 2.40 -2.48; Cu -1.27 -1.80 -1.18; Cu 1.27 1.80 -1.18; Cu 2.12 -0.60 -1.18; Cu -2.12 0.60 -1.18"}}, {"site_under_the_outermost_atoms_Å": 3.7, "the_guest_lies": "in the site", "formation_energy_eV": {"rev-vdW-DF2": -0.05, "RPBE": -0.03, "BEEF-vdW": -0.04, "r²SCAN+rVV10": 0.01, "range": "0.06 eV, of values near zero", "signs": "too near zero to tell"}, "in_rev-vdW-DF2": {"move_off_the_site_Å": 0.02, "height_over_the_clean_face's_outermost_atoms_Å": -3.76, "nearest_neighbours_Å": {"Cu": [2.53, 2.53, 2.53, 2.53, 2.53, 2.54, 2.54, 2.54, 2.54, 2.54, 2.54, 2.56]}, "bader_charge_e": -0.08, "largest_move_of_a_film_atom_Å": 0.03, "it_and_its_neighbours_Å": "Ni 0.00 0.00 -3.76; Cu 2.11 -0.60 -5.02; Cu -1.27 -1.79 -5.02; Cu -2.12 0.60 -5.02; Cu 1.27 1.79 -5.02; Cu 0.00 0.00 -6.29; Cu 2.11 -0.60 -2.49; Cu -2.11 0.60 -2.49; Cu 1.27 1.79 -2.49; Cu -1.27 -1.79 -2.49; Cu 0.85 -2.40 -3.75; Cu -0.85 2.40 -3.75; Cu 0.00 0.00 -1.19"}}], "run_times": ["rev-vdW-DF2 single points on a crystal at several volumes in VASP, 2 runs (1 atoms): 356 to 406 s each on 16 vCPUs (AMD EPYC).", "RPBE single points on a crystal at several volumes in VASP, 2 runs (1 atoms): 24 to 41 s each on 16 vCPUs (AMD EPYC).", "BEEF-vdW single points on a crystal at several volumes in VASP, 2 runs (1 atoms): 333 to 380 s each on 16 vCPUs (AMD EPYC).", "r²SCAN+rVV10 single points on a crystal at several volumes in VASP, 2 runs (1 atoms): 81 to 106 s each on 16 vCPUs (AMD EPYC).", "a search with the learned potential PET-MAD, 5 runs (54 atoms): 41 to 49 s each on 16 vCPUs (AMD EPYC, Intel Xeon).", "rev-vdW-DF2 relaxation of a slab in VASP, with the learned potential PET-MAD choosing the steps, 6 runs (54 atoms): 456 to 843 s each on 16 vCPUs (AMD EPYC, Intel Xeon).", "rev-vdW-DF2 single point on a slab in VASP, with Bader's charges by critic2, 5 runs (54 atoms): 764 to 1,912 s each on 16 vCPUs (AMD EPYC).", "RPBE, BEEF-vdW and r²SCAN+rVV10 single points on a slab in VASP, 5 runs (54 atoms): 4,785 to 8,012 s each on 16 vCPUs (AMD EPYC, Intel Xeon).", "rev-vdW-DF2 test for spin in VASP, 5 runs (54 atoms): 964 to 6,775 s each on 16 vCPUs (AMD EPYC, Intel Xeon)."]}